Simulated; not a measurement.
{"formula": "TaNi3", "space_group": "P2_1/m", "property": "relaxed structure and ground state", "method": {"name": "r²SCAN", "program": "ABINIT 10.8.3", "in_general": "The crystal is relaxed with density functional theory in ABINIT, a plane-wave PAW code, using r²SCAN, a meta-GGA functional, with spin. DFT starts from a learned potential's guess (PET-MAD or PET-OMat) where that lies near the starting structure, and from the starting structure too where the guess goes far. A few collinear magnetic orders are tried wherever a moment survives, and the relaxation keeps the starting symmetry unless such an order lowers it. All this is at 0 K, for perfectly ordered crystals, without zero-point energy, spin–orbit coupling, a Hubbard U or long-range dispersion forces. ABINIT's PAW files are the JTH set, which was made with PBE."}, "values": {"volume_Å3_per_atom": 12.05, "density_g_per_cm3": 12.3, "formation_energy_eV_per_atom": -0.336, "band_gap_eV": 0.0, "magnetic_order": "none"}, "structure": {"cell": {"a": 4.505, "b": 5.081, "c": 8.575, "beta": 100.83}, "sites": [["Ta", "2e", 0.112, 0.25, 0.378], ["Ta", "2e", 0.2899, 0.25, 0.8725], ["Ni", "2e", 0.7011, 0.25, 0.1268], ["Ni", "2e", 0.8668, 0.25, 0.6241], ["Ni", "4f", 0.2052, 0.0014, 0.1231], ["Ni", "4f", 0.3865, 0.5026, 0.6266]], "relaxed_in": "r²SCAN", "starting_structure": "a calculated one from the Materials Project", "before_relaxation": {"space_group": "P2_1/m", "cell": {"a": 4.5, "b": 5.078, "c": 8.564, "beta": 100.88}, "sites": [["Ta", "2e", 0.1125, 0.25, 0.3782], ["Ta", "2e", 0.2895, 0.25, 0.8725], ["Ni", "2e", 0.7021, 0.25, 0.1266], ["Ni", "2e", 0.8658, 0.25, 0.6238], ["Ni", "4f", 0.2058, 0.0013, 0.1232], ["Ni", "4f", 0.3859, 0.5026, 0.6267]]}}, "notes_on_the_results": {"notes": ["Relaxed TaNi₃: space group P2_1/m, 16 atoms in the primitive cell, 12.05 Å³ per atom, 12.30 g/cm³", "Neighbours: Ta1 has 12 Ni at 2.54 to 2.63 Å [anticuboctahedron]. Ta2 has 12 Ni at 2.54 to 2.60 Å [cuboctahedron]. Ni1 has 4 Ta (2 at 2.54, 1 at 2.56 and 1 at 2.58 Å) and 8 Ni (2 at 2.55, 2 at 2.56 and 4 at 2.60 Å) [cuboctahedron]. Ni2 has 8 Ni at 2.52 to 2.67 Å and 4 Ta (2 at 2.54, 1 at 2.56 and 1 at 2.58 Å) [anticuboctahedron]. Ni3 has 8 Ni at 2.53 to 2.60 Å and 4 Ta (2 at 2.58, 1 at 2.60 and 1 at 2.63 Å) [cuboctahedron]. Ni4 has 8 Ni at 2.51 to 2.67 Å and 4 Ta (2 at 2.57 and 2 at 2.59 Å) [anticuboctahedron]. The shortest Ta–Ta distance is 3.56 Å.", "Formation energy: −0.336 eV per atom, from bcc Ta (space group Im-3m) and ferromagnetic fcc Ni (space group Fm-3m).", "Magnetism: no moments. No lower state came from starting with parallel spins.", "Band gap (r²SCAN): none, so it is a metal. The density of states at the Fermi level, averaged over about 0.1 eV, is 0.43 per eV per atom."]}, "run_times": {"this_calculation": ["ABINIT, r²SCAN single point, 5 runs (16 atoms): from 12 min (24 k-points, spin-polarised, light settings) to 43 min (120 k-points, spin-polarised, light settings) on 16 vCPUs, summing to 2.2 h.", "The learned potential PET-OMat, finite-difference Hessian to precondition DFT's relaxation (16 atoms): 11 s on 4 vCPUs (AMD EPYC).", "ABINIT, r²SCAN relaxation (16 atoms, 108 k-points, 2 steps): 25 min on 16 vCPUs (AMD EPYC).", "ABINIT, r²SCAN single point with band energies (16 atoms, 270 k-points, bands at 198 k-points): 36 min on 16 vCPUs (AMD EPYC).", "Together these used 52 vCPU-hours."]}}